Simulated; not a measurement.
{"formula": "SiAs2", "space_group": "Pbam", "property": "point defect", "of": {"defect": "P on As's site", "site": ["As", "4g", 0.1671, 0.2942, 0]}, "method": {"name": "r²SCAN+rVV10 supercell at one k-point, searched from several starting structures in PBEsol, corrected for its size, and set against HSE06's band edges", "program": "VASP 6.6.1, with our DFT code for the band edges and the permittivity, and pydefect 0.10.1 for the correction", "known_error": "This sort of defect wasn't checked systematically, but donors' levels deeper than 0.1 eV were 0.4 eV from measured ones on average, and anion vacancies' 0.6 eV; formation energies were 0.5 eV off for Schottky and Frenkel pairs, nearly all in halides, and a like calculation of neutral oxygen vacancies was 0.8 eV off."}, "notes": ["Charges from +2 to −2 were calculated, in a supercell of 72 atoms whose images lie 10.2 Å apart. There, at one mean-value k-point, away from Γ, VASP relaxed 14 defect structures with PBEsol, and then, with r²SCAN+rVV10, the best at each charge that the defect held. A relaxation stops, often at its first step in the second functional, once it is predicted to gain under 4 meV more in the first or 8 meV in the second, and that gain is counted. One that runs out of steps may have up to 50 meV left. The size correction (after Kumagai and Oba) uses a static permittivity of 9.1 to 12.5 by axis. Of three sites it is on the one that is lowest at a charge of 0, by 0.00 and 0.24 eV in PBEsol. Its other charges were started only there, and on another site its levels may differ. Of the four sites that As has, only three were calculated.", "An electron that might trap itself beside it wasn't sought. Only the nearest neighbours are listed, so longer bonds may be left out.", "The remaining notes are on the crystal's structure and ground state.", "The gap in r²SCAN+rVV10 is typically 20 to 30% too narrow, by our tests."], "values": {"host_band_gap_eV": 1.5, "stable_charges": [0], "transition_levels": [], "formation_energy_with_fermi_level_at_valence_band_top_eV": {"0": -0.05}, "formation_energy_with_fermi_level_in_mid_gap_eV": -0.05, "growth_for_these_energies": {"favours_the_defect": "most", "chemical_potentials_from_elements_at_0_K_eV": {"P": -0.17, "As": -0.07}, "in_equilibrium_with": ["solid SiP₂ from the Materials Project"]}}, "structure": {"cell": {"a": 10.171, "b": 15.047, "c": 3.65}, "sites": [["Si", "4g", 0.0918, 0.1462, 0], ["Si", "4h", 0.1897, 0.7641, 0.5], ["As", "4g", 0.1671, 0.2942, 0], ["As", "4g", 0.2277, 0.5449, 0], ["As", "4h", 0.0472, 0.8896, 0.5], ["As", "4h", 0.0983, 0.6141, 0.5]], "relaxed_in": "r²SCAN+rVV10", "starting_structure": "a calculated one from the Materials Project"}, "ground_state": {"method": "r²SCAN+rVV10", "program": "our DFT code", "energy_above_hull_meV_per_atom": 0, "magnetic_order": "none"}, "notes_on_the_results": {"notes": ["Aligned by the mean electrostatic potential, HSE06's valence-band top lies 0.16 eV below r²SCAN+rVV10's, and its conduction-band bottom 0.19 eV above r²SCAN+rVV10's, whose gap is 1.15 eV with the supercell's settings. Unless it is said below, a deep level stays put while those edges move, so its depth changes by that edge's shift.", "The defect is neutral at every Fermi level, with no level in the gap.", "At a charge of 0, it has 3 Si at 2.25 to 2.28 Å, where As had 3 Si at 2.37 Å.", "When neutral it costs about nothing, so it mixes freely with the host."]}, "run_times": {"this_property": ["Our DFT code, r²SCAN single point (24 atoms, 20 k-points): 8 s on 16 vCPUs (AMD EPYC).", "Our DFT code, r²SCAN single point (24 atoms, 72 k-points): 31 s on 4 vCPUs (Intel Xeon 6975P-C).", "Our DFT code, r²SCAN single point with band energies, 4 runs (24 atoms): from 23 s (20 k-points, bands at 15 k-points) to 31 s (20 k-points, bands at 7 k-points) on 4 vCPUs, summing to 1.9 min.", "Our DFT code, HSE06 single point with band energies (24 atoms, 32 k-points, bands at 2 k-points): 4.0 min on 32 vCPUs (AMD EPYC).", "Our DFT code, r²SCAN DFPT Γ-point phonons, permittivity and Born charges with their ground state (24 atoms, 40 k-points, further k-points of its own for the field's response): 4.3 min on 16 vCPUs (AMD EPYC).", "pydefect, finite-size charge corrections, 11 runs: 2 to 4 s each on 4 vCPUs (AMD EPYC), summing to 32 s.", "Its runs, timed or not, include those on the perfect crystal, and any on an element, but not those behind its hull of competing phases."]}}